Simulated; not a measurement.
{"formula": "Zn2GaPN4", "space_group": "I-4", "property": "point defect", "of": {"defect": "N on Zn's site", "site": ["Zn", "2a", 0, 0, 0]}, "method": {"name": "r²SCAN supercell at one k-point, searched from several starting structures in PBEsol, corrected for its size, and set against HSE06's band edges", "program": "VASP 6.6.1, with our DFT code for the band edges and the permittivity, and pydefect 0.10.1 for the correction", "known_error": "This sort of defect wasn't checked systematically, but donors' levels deeper than 0.1 eV were 0.4 eV from measured ones on average, and anion vacancies' 0.6 eV; formation energies were 0.5 eV off for Schottky and Frenkel pairs, nearly all in halides, and a like calculation of neutral oxygen vacancies was 0.8 eV off."}, "notes": ["The remaining notes are on the crystal's structure and ground state.", "The gap in r²SCAN is typically 20 to 30% too narrow, by our tests."], "caution": "Some of these results are doubtful; see the notes after them.", "structure": {"cell": {"a": 4.471, "c": 8.479}, "sites": [["Zn", "2a", 0, 0, 0], ["Zn", "2c", 0, 0.5, 0.25], ["Ga", "2b", 0, 0, 0.5], ["P", "2d", 0, 0.5, 0.75], ["N", "8g", 0.2047, 0.7216, 0.6363]], "relaxed_in": "r²SCAN", "starting_structure": "a calculated one from the Alexandria database"}, "values": {"host_band_gap_eV": 3.88, "stable_charges": [1, 0, -1, -2], "further_charges_may_be_stable": true, "transition_levels": [{"charges": "+1/0", "above_valence_band_eV": 1.53, "below_conduction_band_eV": 2.35}, {"charges": "0/-1", "above_valence_band_eV": 2.67, "below_conduction_band_eV": 1.21}, {"charges": "-1/-2", "above_valence_band_eV": 2.95, "below_conduction_band_eV": 0.93}], "formation_energy_with_fermi_level_at_valence_band_top_eV": {"+3": 6.27, "+2": 6.42, "+1": 6.25, "0": 7.79, "-1": 10.46, "-2": 13.41, "-3": 17.48}, "formation_energy_with_fermi_level_in_mid_gap_eV": 7.79, "growth_for_these_energies": {"chemical_potentials_from_elements_at_0_K_eV": {"N": -0.92, "Zn": 0.0}, "in_equilibrium_with": ["elemental Zn", "solid GaN from the Materials Project", "solid Zn₃P₂ from the Materials Project"]}, "unpaired_electrons": {"+1": 0, "0": 1, "-1": 0, "-2": 1}, "capture_of_a_carrier": {"charge_before": 1, "captures": "electron", "zero_phonon_line_eV": 2.35, "relaxation_energy_eV": 0.76, "mean_phonon_energy_meV": 70, "huang_rhys_factor": 10.9, "classical_barrier_to_nonradiative_capture_eV": 0.82, "emission_peak_if_radiative_eV": 1.58, "emission_width_at_300_K_eV": 0.58}}, "ground_state": {"method": "r²SCAN", "program": "our DFT code", "energy_above_hull_meV_per_atom": 12, "magnetic_order": "none"}, "notes_on_the_results": {"notes": ["Charges from +3 to −3 were calculated, in a supercell of 80 atoms whose images lie 9.6 Å apart. There, at one mean-value k-point, away from Γ, VASP relaxed 23 defect structures with PBEsol, and then, with r²SCAN, the best at each charge that the defect held. A relaxation stops, often at its first step in the second functional, once it is predicted to gain under 4 meV more in the first or 8 meV in the second, and that gain is counted. One that runs out of steps may have up to 50 meV left. The size correction (after Kumagai and Oba) uses a static permittivity of 9.9 to 10.0 by axis. Of two sites it is on the one that is lowest at a charge of +3, by 0.06 eV in PBEsol. Its other charges were started only there, and on another site its levels may differ.", "Aligned by the mean electrostatic potential, HSE06's valence-band top lies 0.68 eV below r²SCAN's, and its conduction-band bottom 0.31 eV above r²SCAN's, whose gap is 2.89 eV with the supercell's settings. Unless it is said below, a deep level stays put while those edges move, so its depth changes by that edge's shift.", "At a charge of +1, it has 1 N at 1.18 Å, where Zn had 4 N at 2.02 Å (of which 3 N are now 2.33 to 2.39 Å away), and lies 0.6 Å off the site. At a charge of 0, with one unpaired electron and 67% of the atoms' spin on one N, it has 1 N at 1.24 Å, where Zn had 4 N at 2.02 Å (of which 3 N are now 2.40 to 2.59 Å away), and lies 0.7 Å off the site. At a charge of −1, it has 1 N at 1.32 Å, where Zn had 4 N at 2.02 Å (of which 3 N are now 2.35 to 2.84 Å away), and lies 0.8 Å off the site. At a charge of −2, with one unpaired electron and 78% of the atoms' spin on one N, it has 1 N at 1.44 Å, where Zn had 4 N at 2.02 Å (of which 3 N are now 2.37 to 2.92 Å away), and lies 1.1 Å off the site.", "At a charge of +3 it or the atoms near it can rearrange, but the best such structure that was found misses being stable by 0.02 eV where it comes nearest: it has 3 N at 1.45 to 1.48 Å, where Zn had 4 N at 2.02 Å (of which 1 N is now 2.44 Å away), and lies 0.4 Å off the site.", "By these energies the crystal can't form from N₂ at 1000 K and 1 bar (−1.03 eV for N), so the growth that needs the least of that gas is taken, whether or not it is the best.", "At a charge of +1 the defect can capture an electron from the conduction-band bottom, which frees 2.35 eV. The atoms then move, by 1.9 amu^½ Å in mass-weighted distance, and give 0.76 eV to phonons, so the emission peaks at 1.58 eV. Of that relaxation, 0.18 eV is the correction for the cell's size, mostly for the ions' polarisation beyond it. The motion and its forces are only those within the cell. By the forces that set off that motion, the phonons' mean energy is 70 meV, and so the Huang–Rhys factor is 11. That makes the band 0.54 eV wide at half its height in the cold, and 0.58 eV at 300 K. The two states' parabolas cross 0.82 eV up, which is the classical barrier to capture without light. Any error in HSE06's gap passes into these energies. Stiff modes rule the phonons' mean energy, so the Huang–Rhys factor is a lower bound. In our tests in GaN, this method's emission peaks were 0.15 to 0.9 eV too low.", "A separate search, for the crystal's doping limits, found this defect lower, with a formation energy at the valence-band top of 5.94 eV at a charge of +3, 5.46 eV at +2, 5.95 eV at +1, 9.55 eV at −1, 12.67 eV at −2 and 16.06 eV at −3, though perhaps on another site. So a stable charge or a level may be missing or wrong here.", "The size correction reaches 1.7 eV, so the energy at a charge of +3 and −3 is less sure. Only the nearest neighbours are listed, so longer bonds may be left out. HSE06 often makes so wide a gap too narrow, by a few tenths of an eV or, in the widest, by over 2 eV, so levels may lie further from one edge or both than is given, and one just inside the true gap may be missed. The edges' error also passes into the formation energies of charged states, and of those with a shallow or localised carrier.", "The remaining notes are on the crystal's structure and ground state.", "The crystal lies 12 meV per atom above another structure of this formula, one from our own calculations in space group Pc."]}, "run_times": {"this_property": ["Our DFT code, r²SCAN single point (8 atoms, 5×5×5 k-mesh): 6 s on 4 vCPUs (AMD EPYC).", "Our DFT code, HSE06 single point with band energies (8 atoms, 5×5×5 k-mesh, bands at 3 k-points): 32 s on 16 vCPUs (AMD EPYC).", "Our DFT code, r²SCAN single point with band energies (8 atoms, 245 k-points, bands at 4 k-points): 9 s on 4 vCPUs (AMD EPYC).", "Our DFT code, r²SCAN DFPT Γ-point phonons, permittivity and Born charges with their ground state (8 atoms, 5×5×5 k-mesh, further k-points of its own for the field's response): 9 s on 16 vCPUs (AMD EPYC).", "pydefect, finite-size charge corrections, 27 runs: 2 to 3 s each on 4 vCPUs, summing to 65 s.", "Its runs, timed or not, include those on the perfect crystal, and any on an element, but not those behind its hull of competing phases."]}}